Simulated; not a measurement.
{"formula": "Ca4Sb6O19", "space_group": "I23", "property": "band gap", "method": {"name": "HSE06, without phonons or spin–orbit coupling, but for the values that name the coupling", "program": "dft", "known_error": "In our tests on crystals other than halides to which it gave 4 to 6 eV, HSE06 missed 14 measured band gaps by 0.4 eV on average, nearly always too narrow, and 28 edges of absorption by as much, either way."}, "notes": ["HSE06's band edges were sought on its k-mesh, at points where the ground state's bands lie at or near their edges, and where its own levels pointed to a narrower gap. So a place that symmetry doesn't fix is usually taken from those bands, and is only rough.", "The change that spin–orbit coupling makes to the gap is from HSE06 made self-consistent with it.", "Coordinates of k are in the reciprocal axes of the conventional cell."], "structure": {"cell": {"a": 9.244}, "sites": [["Ca", "8c", 0.1408, 0.1408, 0.1408], ["Sb", "12e", 0.1647, 0.5, 0], ["O", "2a", 0, 0, 0], ["O", "12d", 0.3581, 0, 0], ["O", "24f", 0.0114, 0.2863, 0.3273]], "relaxed_in": "r²SCAN", "starting_structure": "a calculated one from the Alexandria database"}, "values": {"band_gap_eV": 4.22, "gap_type": "indirect, but nearly direct", "valence_top_at": "near k = (0.67, 0, 0)", "conduction_bottom_at": "Γ", "least_direct_gap_eV": 4.24, "least_direct_gap_at": "Γ", "band_gap_with_spin_orbit_eV": 4.22, "least_direct_gap_with_spin_orbit_eV": 4.24}, "ground_state": {"method": "r²SCAN", "program": "dft", "energy_above_hull_meV_per_atom": 73, "band_gap_eV": 3.12, "band_gap_with_spin_orbit_eV": 3.13, "magnetic_order": "none"}, "run_times": {"this_property": ["HSE06 single point with band energies, 2 runs (29 atoms): 15 s (2×2×2 k-mesh, bands at 1 k-point) and 35 s (3×3×3 k-mesh, bands at 3 k-points) on 16 vCPUs (AMD EPYC).", "HSE06+SOC single point with band energies (29 atoms, 2×2×2 k-mesh, bands at 1 k-point): 50 s on 32 vCPUs (AMD EPYC).", "Together these used 40 vCPU-minutes."]}}